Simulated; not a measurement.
{"formula": "Ba3Ta2Se9", "space_group": "P2_1/c", "property": "a calculation that gave no result", "of": "a U for most anions' p and metals' d shells, and the gap", "method": {"name": "ACBN0, starting from the crystal as relaxed in r²SCAN+rVV10", "program": "Octopus 16.4", "in_general": "ACBN0 gives most anions' p shells and most metals' filled or filling d shells a U, from their Hartree–Fock energy, self-consistently in PBEsol without spin–orbit coupling. Its orbitals aren't orthogonalised, which can change gaps by 1 eV. A magnet starts from its ground state's order, and its orbitals' states aren't searched. On 67 crystals, four magnetic, our tests missed measured gaps by 0.5 eV on average, and by up to 2.4. Our own scripts read the gaps from them."}, "notes": ["Its times may leave out other runs that it had begun."], "structure": {"cell": {"a": 7.366, "b": 12.394, "c": 17.605, "beta": 97.38}, "sites": [["Ba", "4e", 0.2381, 0.0871, 0.0848], ["Ba", "4e", 0.2475, 0.0638, 0.4175], ["Ba", "4e", 0.2505, 0.7477, 0.7472], ["Ta", "4e", 0.2163, 0.0624, 0.8508], ["Ta", "4e", 0.2757, 0.0682, 0.6527], ["Se", "4e", -0.0006, 0.0232, 0.2501], ["Se", "4e", 0.0073, 0.652, 0.5808], ["Se", "4e", 0.0084, 0.1932, 0.6175], ["Se", "4e", 0.195, 0.5841, 0.0703], ["Se", "4e", 0.2467, 0.2304, 0.7553], ["Se", "4e", 0.3185, 0.5787, 0.4385], ["Se", "4e", 0.4624, 0.21, 0.8798], ["Se", "4e", 0.4954, 0.5136, 0.2566], ["Se", "4e", 0.4897, 0.1611, 0.5816]], "relaxed_in": "r²SCAN+rVV10", "starting_structure": "a measured one from the Crystallography Open Database"}, "notes_on_the_results": {"notes": ["The calculation was stopped at our limit on time or memory, which doesn't show that ACBN0 fails here."]}, "run_times": {"this_calculation": ["Octopus, PBEsol ACBN0 self-consistent DFT+U ground state, unfinished (56 atoms, 2×2×2 k-mesh, 44×74×104 real-space grid): 1.7 h on 60 vCPUs (Intel Xeon)."]}}